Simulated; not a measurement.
{"property": "core-level binding energies and their shifts (XPS)", "surface": "Si(100)-(2×1), with one OH and one H on each dimer, and every OH on the same side of the row", "species": "HNMe2 (dimethylamine), adsorbed whole. No atom of it is within bonding distance of the surface. It donates 1 hydrogen bond and accepts 1 hydrogen bond.", "structure_from": "r²SCAN+rVV10 in our DFT code relaxed it, after a search with a learned potential. It's the lowest structure found in which the adsorbate stays whole, and its reactions, which may lead lower, weren't searched for. In that functional it lies at -0.84 eV from the clean slab and the free adsorbate.", "series": ["Core levels after adsorption of ammonia and the methylamines on Si(100)-(2×1), with one OH and one H on each dimer, and every OH on the same side of the row, changing the number of methyl groups", "Core levels after adsorption of the secondary amines on Si(100)-(2×1), with one OH and one H on each dimer, and every OH on the same side of the row, changing the alkyl groups", "Core levels after adsorption of HNMe2 on the hydroxylated (100) faces of Si and Ge, changing the share of Ge", "Core levels after adsorption of HNMe2 on Si(100), changing how the surface is ended"], "slab": "The slab was cut from the bulk crystal, with 7 atomic layers and an H-capped back. The lowest 2 layers and their H are held. The best arrangements from annealing with the learned potential PET-MAD-S were at most 0.01 eV lower in DFT. Here its cell has 56 Si, 31 H, 4 O, 2 C and N in all, on 1.18 nm², which makes 0.85 of the added species per nm². The clean face is metastable, as a rearranged form of a slab of 84 atoms lies about 0.8 eV lower in r²SCAN+rVV10.", "definition": "A binding energy is the energy that takes one electron out of that atom's core shell, with the other electrons relaxed and the nuclei held, as in the main line of an X-ray photoelectron spectrum (XPS). It counts from the clean face's vacuum level, with the substrate's own lines held where they are on the clean face, as spectra are aligned in practice. A measured spectrum counts from the sample's Fermi level, and so lies several eV lower, so it's the distances between the lines here, the substrate's included, that compare with one. A shift is this line less the other, so that a positive one is a higher binding energy. Its initial-state part is the change in the depth of the shell's Kohn–Sham level without a hole, and its final-state part is the rest, which is negative where the hole is better screened. Satellites, multiplets and vibrations are left out.", "method": "Plane-wave PAW DFT in VASP 6.6.1, in r²SCAN, HSE06 and PBEsol, all on that one structure, with a cutoff of 450 eV, real-space projectors, Gaussian smearing of 0.05 eV, a shifted 2×2 mesh, and the Coulomb kernel cut off across the vacuum. The PAW files are Si_GW, H, O, C and N_GW. Each energy is the difference of two self-consistent total energies, with and without the hole (ΔSCF). The hole is spherical and has no spin, and the rest of the core is frozen. The runs have no spin. The electron leaves the slab. Our own classical correction turns the thin slab, with a hole in every cell, into a thick solid with one hole. It treats the hole as a charge in a layered dielectric (after Komsa and Pasquarello, Phys. Rev. Lett. 110, 095505, 2013), whose permittivity is the slab's own answer to a field in r²SCAN. With a hole the bands' fillings are held, with few or no empty bands, so VASP's warnings of too few bands and of their order are expected. The energy is minimised until a step gains under 3 meV, or for at most 16 steps (twice, if those still gain over 30), in PBEsol from the ground state's orbitals, and then in each other functional from the last one's. That aims at the state which grows out of the ground state, though where the hole pulls an empty level down, electrons can drift into it. HSE06 took one point of that mesh, plus r²SCAN's change from there to the whole mesh. Charges are Bader's, from critic2, and count the hole's own. They're only a rough guide to a shift, since a hole makes its atom's basin swell, and the border between two atoms of one element moves easily. So a species' gain of Bader electrons overstates what the hole draws from the slab, most of all where its atom is bonded to the surface. A bond here is a distance within about 0.4 Å of the sum of two covalent radii.", "scale": "The calculation gives only differences, so each functional is made to match one measured line of each element, which no shift depends on: N 1s at 405.52 eV in NH3 gas (as given by Jana and Herbert, 2023); C 1s at 290.84 eV in CH4 gas (as given by Wang and Chong, 2025); Si 2p3/2 at 107.1 eV in SiH4 gas (our estimate from the 107.3 eV that Ozaki et al., 2016 give for Si 2p, which we take for the doublet's centre).", "known_errors": "Our lab check was on bare and ended faces of Si, Ge, diamond and SiC, small organic molecules on Si and Ge, and bare III–V faces. r²SCAN missed 31 measured shifts between two lines of one element in one sample by 0.12 eV on average, or 25% of their mean size (HSE06 by 0.12 eV and PBEsol by 0.14 eV), and by 0.6 at most, and had the right sign in 24 of the 25 of 0.2 eV or more. It missed 6 distances between lines of unlike elements by 0.17 eV on average, or 0.06% (HSE06 by 0.16 eV and PBEsol by 0.24 eV), and by 0.3 at most. In a change of those from one species or surface to another it missed by 0.23 eV, or 25% of the changes' mean size. That met our own marks. On the molecules by which we chose the PAW files, r²SCAN's shifts differed on average from those of all-electron PySCF, whose whole core relaxes, by 0.04 eV for N (1%; 8 molecules; 0.02 eV in the final-state part alone), 0.05 eV for C (1%; 10 molecules; 0.03 eV in the final-state part alone) and 0.18 eV for Si (7%; 6 molecules; 0.11 eV in the final-state part alone). In tests on a few insulators and semiconductors, a line moved by 0.03 eV on average and 0.16 at most with the holes twice as far apart, at the same coverage (21 holes, in PBEsol); by 0.03 eV on average and 0.10 at most with a thicker slab (9 holes, in PBEsol); by 0.01 eV on average and 0.08 at most with a finer k-mesh (15 holes, in PBEsol); by 0.03 eV on average and 0.13 at most with a cutoff of 600 eV and exact projectors (9 holes, in r²SCAN). No shift of a surface species from a free molecule was checked against measurements, and such a one also has the error of the face's vacuum level. The lines are for this coverage, and include the field of the species in the other cells. In three PBEsol tests outside metals, a quarter of the coverage moved a line by 0.14 to 0.37 eV, or 14 to 27% of the species' change to the vacuum level. A line also depends on its structure: bonds 0.02 Å shorter moved one molecule's Hf 4f by 0.22 eV.", "substrate": {"about": "Its own lines are of a hole on one atom near the clean slab's middle, which is only 6 Å under its outermost atoms, moved by their initial-state shifts to the mean of that element's atoms there.", "binding_energy_eV": {"Si 2p3/2": {"r²SCAN": 103.57, "HSE06": 103.68, "PBEsol": 103.71}}, "standard_deviation_of_those_atoms'_levels_in_r²SCAN_eV": {"Si": 0.15}, "electronic_permittivity_in_the_slab's_middle_in_r²SCAN": 11.3, "change_of_the_vacuum_level_from_the_clean_face's_in_r²SCAN_eV": -0.4}, "lines": [{"line": "N 1s", "atom": "N1", "which_is": "N in HNMe2 (which has no bond to the surface), bonded to H and 2 C", "atoms_like_it_with_itself": 1, "bond_lengths_ang": {"H": [1.02], "C": [1.46, 1.46]}, "hydrogen_bonds": ["accepted from O, 1.55 Å from the H", "donated to O, 1.99 Å from the H"], "height_over_the_clean_face's_outermost_heavy_atom_ang": 1.5, "binding_energy_eV": {"r²SCAN": 404.22, "HSE06": 404.25, "PBEsol": 404.3}, "shifts": [{"from": "free HNMe2's N bonded to H and 2 C", "eV": {"r²SCAN": -0.64, "HSE06": -0.63, "PBEsol": -0.66}, "initial-state_part_in_r²SCAN_eV": 0.99, "final-state_part_in_r²SCAN_eV": -1.63}], "in_r²SCAN": {"bader_charge_without_and_with_the_hole_e": [-1.23, -1.21], "species'_gain_of_bader_electrons_with_the_hole": 0.14, "correction_for_the_hole's_images_already_included_eV": 3.16}}, {"line": "C 1s", "atom": "C2", "which_is": "C in HNMe2 (which has no bond to the surface), bonded to 3 H and N", "atoms_like_it_with_itself": 2, "bond_lengths_ang": {"H": [1.09, 1.09, 1.1], "N": [1.46]}, "height_over_the_clean_face's_outermost_heavy_atom_ang": 1.4, "binding_energy_eV": {"r²SCAN": 290.44, "HSE06": 290.46, "PBEsol": 290.38}, "shifts": [{"from": "free HNMe2's C bonded to 3 H and N", "eV": {"r²SCAN": -0.97, "HSE06": -0.96, "PBEsol": -1.03}, "initial-state_part_in_r²SCAN_eV": 0.53, "final-state_part_in_r²SCAN_eV": -1.5}], "in_r²SCAN": {"bader_charge_without_and_with_the_hole_e": [0.35, -0.77], "species'_gain_of_bader_electrons_with_the_hole": 0.09, "range_of_the_like_atoms'_initial-state_shifts_from_this_one_eV": [0.0, 0.16], "correction_for_the_hole's_images_already_included_eV": 3.12}}], "agreement_of_the_functionals": {"shifts_whose_sign_they_agree_on": 2, "shifts_whose_sign_they_disagree_on": 0, "their_mean_span": "0.05 eV, or 6% of the shifts' mean size"}, "structure": {"about": "In Å, with z along the outward normal. The atoms with lines are numbered, and the rest of the species and the slab's nearest atoms follow.", "cell_ang": [[10.872, 0.0, 0.0], [0.0, 10.872, 0.0], [0.0, 0.0, 25.0]], "atoms": ["N1 0.00 0.00 0.00", "C2 -0.95 1.10 -0.16", "C 0.09 -0.47 1.38", "H 0.85 -1.25 1.45", "H 0.35 0.33 2.08", "H -0.87 -0.89 1.68", "H 0.91 0.32 -0.33", "H -0.94 1.43 -1.20", "H -0.71 1.96 0.48", "H -1.95 0.75 0.08", "H -0.52 -1.14 -0.92", "O 2.18 1.27 -1.54", "H -3.67 1.32 -1.68", "O -0.96 -1.86 -1.53", "H 2.74 2.01 -1.27", "H -0.89 4.07 -1.68", "Si 2.49 0.71 -3.09", "Si -2.19 2.62 -4.28", "Si -1.27 4.42 -3.08"]}, "run_times": ["the ground state of a slab in VASP, in PBEsol and then r²SCAN, with its answer to a field (94 atoms): 482 s on 16 vCPUs (Intel Xeon).", "the ground state of a slab in VASP, in PBEsol and then r²SCAN and then HSE06 (94 atoms): 625 s on 16 vCPUs (Intel Xeon).", "a core hole of a slab in VASP, in PBEsol and then r²SCAN, 2 runs (94 atoms): 277 to 278 s each on 16 vCPUs (AMD EPYC, Intel Xeon).", "a core hole of a slab in VASP, in PBEsol and then r²SCAN and then HSE06, 2 runs (94 atoms): 493 to 554 s each on 16 vCPUs (AMD EPYC)."]}